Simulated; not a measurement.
{"formula": "Ba2N", "space_group": "R-3m", "property": "Raman spectrum", "method": {"name": "harmonic modes at Γ, from force constants by displacements in r²SCAN+rVV10", "program": "The DFT code, with our own scripts for the modes and their symmetries", "known_error": "In our tests on 8 metals, half of 23 measured Raman lines were met within 2.1%, but three were 13 to 15% off."}, "notes": ["The lines' areas aren't calculated.", "The k-points can move a metal's low modes far: in our tests a denser mesh raised one by half in one metal, and made a large imaginary one real in another."], "caution": "Some of these results are doubtful; see the notes after them.", "structure": {"cell": {"a": 3.98, "c": 22.764}, "sites": [["Ba", "6c", 0, 0, 0.2679], ["N", "3a", 0, 0, 0]], "relaxed_in": "r²SCAN+rVV10", "starting_structure": "a measured one from the Crystallography Open Database"}, "values": {"lines_allowed_by_symmetry": 2, "strongest_line_cm-1": null, "strongest_line_percent_of_area": null, "strongest_line_efficiency_1e-9_per_cm_per_sr": null, "total_efficiency_1e-9_per_cm_per_sr": null, "lines": [{"frequency_cm-1": 62, "symmetry": "Eg", "kinetic_energy_and_motion": "Ba 100%"}, {"frequency_cm-1": 137, "symmetry": "A1g", "kinetic_energy_and_motion": "Ba 100%"}], "optical_modes_by_where_symmetry_allows_them": {"Raman": "A1g + Eg", "infrared": "A2u + Eu"}}, "ground_state": {"method": "r²SCAN+rVV10", "program": "dft", "energy_above_hull_meV_per_atom": 0, "magnetic_order": "none"}, "notes_on_the_results": {"notes": ["In r²SCAN+rVV10 the crystal has no gap, so any laser would be in resonance.", "In its harmonic spectrum, by frozen waves, a mode at Γ or on the zone's boundary is too soft, beside the calculation's noise, to be sure of its frequency or that it's real."]}, "run_times": {"this_property": ["r²SCAN+rVV10 finite-difference Γ-point phonons with their ground state (3 atoms, 2,646 k-points): 71 s on 16 vCPUs (AMD EPYC)."]}}